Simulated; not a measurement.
{"formula": "MnGa2MoO8", "space_group": "Cmmm", "property": "magnetic ground state among collinear orders", "method": {"name": "r²SCAN+U (U = 1.7 eV on Mn and 2.7 eV on Mo)", "program": "dft", "known_error": "On oxides and halides with a U in our tests, it told rightly whether a magnet has a net moment or is an antiferromagnet in 158 of 184, missed measured ordered moments by 0.3 μB on average, and gave an order to 10 of 11 that really have none. Its competing phases and elements may have used any of our builds. Put on one zero, their energies agreed within 0.13 meV per atom in nine of ten, but about one magnetic run in fifty ended in another state."}, "notes": ["The moments are spins alone, and a site's is that within a sphere whose radius is about 0.4 of its atom's shortest bond.", "In our tests on oxides, the gap in r²SCAN with a U missed measured ones by 0.5 eV on average, and was about as often too wide as too narrow."], "caution": "Some of these results are doubtful; see the notes after them.", "values": {"magnetic_order": "antiferromagnetic", "kind_of_order_is_decided_in_this_method": true, "net_moment_μB_per_formula_unit": 0.0, "site_moments_μB": {"Mn": [2.58, -2.58]}, "list_of_orders": [{"order": "the ground state's order (spins opposed in half of the Mn–Mn pairs at 4.58 Å and all at 5.84 Å)", "energy_meV_per_magnetic_atom": -4.1}, {"order": "spins opposed in half of the Mn–Mn pairs at 4.58 Å and none at 5.84 Å", "energy_meV_per_magnetic_atom": -3.0}, {"order": "spins opposed in all of the Mn–Mn pairs at 4.58 Å and all at 5.84 Å", "energy_meV_per_magnetic_atom": -1.4}, {"order": "spins opposed in none of the Mn–Mn pairs at 4.58 Å and all at 5.84 Å", "energy_meV_per_magnetic_atom": -1.0}, {"order": "parallel spins", "energy_meV_per_magnetic_atom": 0}]}, "structure": {"cell": {"a": 6.314, "b": 6.623, "c": 5.837}, "sites": [["Mn", "2a", 0, 0, 0], ["Ga", "4l", 0, 0.5, 0.2426], ["Mo", "2d", 0, 0, 0.5], ["O", "4g", 0.2971, 0, 0], ["O", "4h", 0.3037, 0, 0.5], ["O", "8n", 0, 0.1879, 0.2527]], "relaxed_in": "r²SCAN+U (U = 1.7 eV on Mn and 2.7 eV on Mo)", "starting_structure": "a calculated one from the Alexandria database"}, "ground_state": {"method": "r²SCAN+U", "program": "dft", "energy_above_hull_meV_per_atom": 58}, "notes_on_the_results": {"notes": ["By their coarse meshes of k-points, the list's energies can be several meV off.", "Spins are opposed in half of the Mn–Mn pairs at 4.58 Å and in all at 5.84 Å. The spins form alternating (111) layers, 3.6 Å apart.", "This is the lowest state found from seven collinear starts. The list's distances and energies, per Mn, are from rougher runs with fewer k-points, on the structure relaxed from parallel spins. With the full k-points, and relaxed only where that promised a gain, this state lies 4.1 meV per Mn below parallel spins. Relaxing this order promised next to no gain, so its structure is the one to which the parallel start relaxed. The list leaves out further states, from +0.2 up."]}}